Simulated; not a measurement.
{"formula": "TiOBr", "space_group": "Pmmn", "property": "relaxed structure and ground state", "method": {"name": "r²SCAN", "program": "dft", "in_general": "The crystal is relaxed with density functional theory in a plane-wave PAW code, using r²SCAN, a meta-GGA functional, with spin. DFT starts from a learned potential's guess (PET-MAD or PET-OMat) where that lies near the starting structure, and from the starting structure too where the guess goes far. A few collinear magnetic orders are tried wherever a moment survives, and the relaxation keeps the starting symmetry unless such an order lowers it. All this is at 0 K, for perfectly ordered crystals, without zero-point energy, spin–orbit coupling, a Hubbard U or long-range dispersion forces."}, "caution": "Some of these results are doubtful; see the notes after them.", "values": {"volume_Å3_per_atom": 19.4, "density_g_per_cm3": 4.1, "formation_energy_eV_per_atom": -2.399, "cohesive_energy_eV_per_atom": 5.35, "band_gap_eV": 0.3, "least_direct_gap_eV": 0.37, "magnetic_order": "antiferromagnetic", "net_spin_moment_μB_per_formula_unit": 0.0, "largest_atomic_spin_moment_μB": 0.66}, "structure": {"origin_choice": 2, "cell": {"a": 3.505, "b": 3.773, "c": 8.803}, "sites": [["Ti", "2a", 0.25, 0.25, 0.1071], ["O", "2b", 0.25, 0.75, 0.0493], ["Br", "2b", 0.25, 0.75, 0.682]], "relaxed_in": "r²SCAN", "starting_structure": "a measured one from the Crystallography Open Database", "before_relaxation": {"space_group": "Pmmn", "origin_choice": 2, "cell": {"a": 3.487, "b": 3.787, "c": 8.529}, "sites": [["Ti", "2a", 0.25, 0.25, 0.1108], ["O", "2b", 0.25, 0.75, 0.055], ["Br", "2b", 0.25, 0.75, 0.672]]}}, "measured": ["Measured at an unlisted temperature: a = 3.487 Å, b = 3.787 Å and c = 8.529 Å (Zeitschrift für anorganische und allgemeine Chemie 387, 137, 1972; COD 1523160). The relaxed volume is 3.4% larger. In the measured cell, the relaxed fractional coordinates put every atom within 0.09 Å of its measured place."], "notes_on_the_results": {"notes": ["Relaxed TiOBr: space group Pmmn, 6 atoms in the primitive cell, 19.40 Å³ per atom, 4.10 g/cm³", "Neighbours: Ti has 4 O (2 at 1.95 and 2 at 2.23 Å, the nearest two 150° apart) and 2 Br at 2.55 Å [TiO₄Br₂ octahedron, uneven bonds, angles 81 to 104°]. O has 4 Ti (2 at 1.95 and 2 at 2.23 Å, the nearest two 150° apart). Br has 2 Ti at 2.55 Å (87° apart). The shortest Ti–Ti distance is 3.19 Å.", "The strongest bonds, judged by their lengths, form layers, and the shortest contact between those is Br–Br at 4.11 Å.", "DFT ends in this structure from the starting structure. From a learned potential's guess it ends in another form, which isn't clearly lower.", "Formation energy: −2.399 eV per atom, from ω-Ti (space group P6/mmm, lower in r²SCAN than its usual form), O₂ molecules and solid Br₂ (space group Cmce).", "Magnetism: antiferromagnetic, with no net moment. Spins are opposed in half of the Ti–Ti pairs at 3.19 Å and in all at 3.50 Å. The spins form alternating (102) layers, 2.7 Å apart. The pairs that O bridges at over 140° are Ti–O–Ti at 3.77 Å (150°), all parallel. The moments within atomic spheres, whose radii are about 0.4 of each atom's shortest bond and so grow with it, are Ti ±0.66 μB.", "This is the lowest state found from ten collinear starts. On the structure relaxed from parallel spins, rougher runs with fewer k-points give the states these energies in meV per Ti, by the share of Ti–Ti pairs that are opposed: this order (half at 3.18 Å, all at 3.56 Å, none at 3.78 Å and half at 7.35 Å), −4.4; half at 3.18 Å, all at 3.56 Å, half at 3.78 Å and half at 7.35 Å, −3.8; half at 3.18 Å, all at 3.56 Å, all at 3.78 Å and half at 7.35 Å, −3.3; 1/4 at 3.18 Å, half at 3.56 Å, half at 3.78 Å and 3/4 at 7.35 Å, −1.5; parallel, 0. With each relaxed and with the full k-points, this state lies 11.6 meV per Ti below parallel spins. The list leaves out further states, from +0.1 up. In the list, the state at 0 is a metal.", "Band gap (r²SCAN): 0.30 eV, indirect. The least direct gap is 0.37 eV. That is in the zone of the magnetic cell, which is twice as large as the crystal's primitive cell and folds its bands."]}, "run_times": {"this_calculation": ["r²SCAN single point, 29 runs: from 4 s (6 atoms, 168 k-points, light settings) to 16 s (12 atoms, 96 k-points, spin-polarised, light settings) on 4 vCPUs, summing to 4.0 min.", "r²SCAN single point, 3 runs (24 atoms, spin-polarised, light settings): from 13 s (48 k-points) to 14 s (54 k-points) on 16 vCPUs (AMD EPYC), summing to 41 s.", "r²SCAN relaxation, 2 runs (6 atoms): 17 s (144 k-points, spin-polarised, 6 steps) and 21 s (336 k-points, 9 steps) on 4 vCPUs (AMD EPYC).", "r²SCAN relaxation, 12 runs: from 7 s (6 atoms, 294 k-points, spin-polarised, 5 steps) to 57 s (12 atoms, 360 k-points, spin-polarised, 6 steps) on 16 vCPUs, summing to 4.3 min.", "r²SCAN single point with band energies, 3 runs (12 atoms, 360 k-points, spin-polarised): from 11 s (bands at 18 k-points) to 24 s (bands at 159 k-points) on 16 vCPUs (AMD EPYC), summing to 46 s.", "Together these used 1.9 vCPU-hours."]}}